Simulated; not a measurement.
{"formula": "CdF2", "space_group": "Fm-3m", "property": "relaxed structure and ground state", "method": {"name": "LDA", "program": "dft", "in_general": "The crystal is relaxed with density functional theory in a plane-wave PAW code, using LDA, the local density approximation, with spin. DFT starts from a learned potential's guess (PET-MAD or PET-OMat) where that lies near the starting structure, and from the starting structure too where the guess goes far. A few collinear magnetic orders are tried wherever a moment survives, and the relaxation keeps the starting symmetry unless such an order lowers it. All this is at 0 K, for perfectly ordered crystals, without zero-point energy, spin–orbit coupling, a Hubbard U or long-range dispersion forces.", "caveats": ["Its PAW files were made for PBE, and in tests two programs' LDA formation energies typically differed by 0.01 eV per atom, and by 0.02 in oxides."]}, "values": {"volume_Å3_per_atom": 12.39, "density_g_per_cm3": 6.72, "formation_energy_eV_per_atom": -2.357, "band_gap_eV": 2.99, "least_direct_gap_eV": 3.4, "magnetic_order": "none"}, "structure": {"cell": {"a": 5.297}, "sites": [["Cd", "4a", 0, 0, 0], ["F", "8c", 0.25, 0.25, 0.25]], "relaxed_in": "LDA", "starting_structure": "a measured one from the Crystallography Open Database", "before_relaxation": {"space_group": "Fm-3m", "cell": {"a": 5.388}, "sites": [["Cd", "4a", 0, 0, 0], ["F", "8c", 0.25, 0.25, 0.25]]}}, "measured": ["Measured at an unlisted temperature: a = 5.388 Å (Wyckoff, Crystal Structures, volume 1, 1963; COD 9009006). The relaxed volume is 5.0% smaller."], "notes_on_the_results": {"notes": ["Relaxed CdF₂: space group Fm-3m, 3 atoms in the primitive cell, 12.39 Å³ per atom, 6.72 g/cm³", "Neighbours: Cd has 8 F at 2.29 Å [CdF₈ cube]. F has 4 Cd at 2.29 Å. The shortest Cd–Cd distance is 3.75 Å.", "Formation energy: −2.357 eV per atom, from hcp Cd (space group P6_3/mmc) and F₂ molecules.", "Magnetism: no moments survive from a start with parallel spins.", "Band gap (LDA): 2.99 eV, indirect, from W to Γ. The least direct gap is 3.40 eV, at Γ."]}, "run_times": {"this_calculation": ["LDA single point, 2 runs (3 atoms): 1 s (6×6×6 k-mesh, spin-polarised) and 1 s (1,024 k-points) on 4 vCPUs (Intel Xeon).", "LDA relaxation (3 atoms, 6×6×6 k-mesh, 4 steps): 1 s on 4 vCPUs (Intel Xeon).", "LDA single point with band energies, 2 runs (3 atoms, 6×6×6 k-mesh): 1 s (bands at 68 k-points) and 1 s (bands at 15 k-points) on 4 vCPUs (Intel Xeon).", "Together these used 20 vCPU-seconds."]}}